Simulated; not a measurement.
{"formula": "BiGaO3", "space_group": "P4mm", "property": "second-order optical susceptibility", "method": {"name": "r²SCAN perturbation theory to third order, for the electrons at low frequency with the ions held", "program": "The DFT code, with our own scripts for the figures over directions", "known_error": "In our tests on 17 crystals with gaps over 1.5 eV in r²SCAN, a main entry was typically 15% from the one measured with infrared light and at worst 3 times it, in NaNO₂, and small entries were far rougher."}, "notes": ["The response has local fields but no excitons, and keeps r²SCAN's own gap, which is about 2.5 eV on its k-mesh, though a mesh can miss the band edges.", "d is half of χ⁽²⁾, in Voigt's notation with x, y and z along a, b and c. Symmetry, and Kleinman's at low frequency, gives the entries that aren't listed, and all change sign in the inverted crystal.", "A powder's d is Kurtz and Perry's root mean square over orientations, which ignores phase matching. The largest d is a size, without its sign.", "Where a cation has a lone pair, as Pb, Bi and Sn can, r²SCAN can greatly overstate the polar distortion, as it did in PbTiO₃ and Sn₂P₂S₆.", "The tests that give the known error had no compound of Bi.", "The values leave out spin–orbit coupling.", "The remaining notes are on the crystal's structure and ground state.", "With spin–orbit coupling a gap in r²SCAN is usually too narrow, so it needn't be nearer the real one than the gap without."], "caution": "Some of these results are doubtful; see the notes after them.", "structure": {"cell": {"a": 3.675, "c": 4.746}, "sites": [["Bi", "1a", 0, 0, 0], ["Ga", "1b", 0.5, 0.5, 0.4394], ["O", "1b", 0.5, 0.5, 0.8218], ["O", "2c", 0.5, 0, 0.2947]], "relaxed_in": "r²SCAN", "starting_structure": "a calculated one from the Open Quantum Materials Database"}, "values": {"powder_d_pm_per_V": 6.09, "largest_d_with_pump_and_harmonic_polarised_alike_pm_per_V": 7.22, "light_polarised_for_that_d": "at θ = 53° from z, at any φ", "d_pm_per_V": {"d31": -5.98, "d33": -1.49}, "refractive_indices_for_light_polarised": {"across c": 2.393, "along c": 2.132}, "miller_ratio_pm_per_V": 0.075}, "ground_state": {"method": "r²SCAN", "program": "dft", "energy_above_hull_meV_per_atom": 35, "magnetic_order": "none"}, "notes_on_the_results": {"notes": ["Miller's ratio is the powder's d over the cube of the mean linear susceptibility. The run bounds its own numerical error at 0.01 pm/V in an entry of d.", "A vibration at Γ is imaginary, at 45i cm⁻¹, so in r²SCAN the crystal would distort, unless zero-point motion or heat holds it. The values are for the structure as it stands.", "The remaining notes are on the crystal's structure and ground state.", "Another structure of this formula, a measured one (COD 4002370) in space group Pcca, lies 19 meV per atom below the crystal.", "Without spin–orbit coupling, a wide gap in r²SCAN of an oxide of Bi is typically within about 10% of the measured edge of absorption."]}, "run_times": {"this_property": ["r²SCAN DFPT Raman tensors and χ⁽²⁾ with their ground state (5 atoms, 100 k-points, 294-point k-mesh for the density and further k-points of its own for the field's response): 27 s on 16 vCPUs (AMD EPYC)."]}}